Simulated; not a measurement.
{"formula": "CuMnFe4O8", "space_group": "F-43m", "property": "orbital make-up of the electronic states", "method": {"name": "r²SCAN+U (U = 1.7 eV on Mn and 2.5 eV on Fe), with Löwdin's projections of the states", "program": "our DFT code", "known_error": "In our tests on eleven compounds of Cr to Ni, VASP's U, which acts on other orbitals than our DFT code's, gave the d states 1 to 9 points more of the valence edge, in one made the lowest empty state another band's, and moved the d states' centre up by up to 0.4 eV and the anion's p down by up to 0.6 in the five where those were compared, while another choice of orbitals often changes a share by 10 to 60% of itself."}, "notes": ["Our DFT code projects the states on free atoms' orbitals, made orthogonal by Löwdin's method, and our own script averages over energy, so counts and shares are approximate.", "A shell's centre is the mean energy of the middle 80% of its filled states, over all its element's atoms, and its marks are the means around their 10% and 90% points. Its count includes its share of the bonds, so a formally empty shell has one too.", "What a shell has below the lowest energy that is counted, as in the 2s bands of N, O and F, is left out, so its count can be short.", "Energies are from the Fermi level, and states are counted down to −12 eV. A shell may have gaps between its marks, so its centre is a mean and needn't be a level. Weight in a distant band can pull a mark far out, and the centre too.", "The U lowers the filled states of the shell that it acts on and raises the empty ones, so these figures depend on its size.", "Densities of states are of both spins, and are converged to about 5%, except beside narrow peaks and in dips. Those at the Fermi level are averaged over about 0.1 eV, so beside a steep edge they take in its tail.", "The rest of the states lies in shells that aren't named, such as most elements' outer s, or in no orbital, as between the atoms. Most metals' empty p shells aren't projected on, so their neighbours' counts and shares take in part of that weight.", "The remaining notes are on the crystal's structure and ground state.", "r²SCAN binds monovalent Cu in oxides too weakly against divalent Cu and the metal, by about 0.1 eV for each Cu atom in our test against measurement. So it makes Cu₂O unstable against CuO and Cu, though the real one is stable.", "r²SCAN+U can choose the wrong magnetic order, or give one to a crystal that really has none."], "caution": "Some of these results are doubtful; see the notes after them.", "values": {"filled_shells": {"Cu 3d": {"electrons_per_atom": 9.2, "centre_eV": -2.21, "lower_mark_eV": -4.6, "upper_mark_eV": -0.5}, "Mn 3d": {"electrons_per_atom": 5.2, "centre_eV": -2.25, "lower_mark_eV": -5.0, "upper_mark_eV": -0.5}, "Fe 3d": {"electrons_per_atom": 5.7, "centre_eV": -6.25, "lower_mark_eV": -7.8, "upper_mark_eV": -2.4}, "O 2p": {"electrons_per_atom": 5.2, "centre_eV": -3.66, "lower_mark_eV": -6.4, "upper_mark_eV": -1.1}}, "states_at_the_fermi_level_per_eV_per_atom": 0.073, "mean_states_per_eV_per_atom_in_ranges_from_the_fermi_level": {"−1.5 to 0 eV": 0.61, "−0.3 to 0 eV": 0.35, "0 to 0.3 eV": 0.049, "0 to 1.5 eV": 0.068}, "shares_at_the_fermi_level_percent": {"O 2p": 48, "Cu 3d": 41, "Fe 3d": 6, "Mn 3d": 3, "the rest": 2}, "states_at_the_fermi_level_per_eV_per_atom_of_its_element": {"Cu 3d": 0.42, "Mn 3d": 0.032, "Fe 3d": 0.015, "O 2p": 0.061}}, "structure": {"cell": {"a": 8.482}, "sites": [["Cu", "4a", 0, 0, 0], ["Mn", "4c", 0.25, 0.25, 0.25], ["Fe", "16e", 0.6248, 0.6248, 0.6248], ["O", "16e", 0.3863, 0.3863, 0.3863], ["O", "16e", 0.8652, 0.8652, 0.8652]], "relaxed_in": "r²SCAN+U (U = 1.7 eV on Mn and 2.5 eV on Fe)", "starting_structure": "a calculated one from the Materials Project"}, "ground_state": {"method": "r²SCAN+U", "program": "our DFT code", "energy_above_hull_meV_per_atom": 59, "magnetic_order": "ferrimagnetic"}, "notes_on_the_results": {"notes": ["Averaged over about 0.1 eV, the curve that gives the ranges' means has 0.200 at its own Fermi level, so the figures at the Fermi level depend much on how the states are smeared and sampled.", "Within 1.5 eV of the Fermi level the density of states, per eV and atom and averaged over about 0.1 eV, is highest (0.86) at −1.00 eV. It stays above half of that from −2.28 to −0.33 eV, which reaches beyond those 1.5 eV. Unaveraged, it is under 0.002, as in a gap or a very light band, from about +0.56 to +1.16 eV.", "The remaining notes are on the crystal's structure and ground state.", "In its magnetic order, a distortion strains the crystal by up to 0.6% and shifts atoms by up to 0.04 Å, which is averaged out in the structure that is given.", "The electrons with a U may settle in several states, and this is the lowest that a search found in this cell.", "The crystal comes out as a metal with its U, which suits insulators: a U favours moments, and an order of charges or orbitals that would open a gap can be missed.", "The search for the ground state has two passes, and its times and messages cover both. That descent is used where it ends clearly lower. The competing phases had no such descent, so a magnetic one may have a lower state too, which would raise the crystal against it.", "The filling of the orbitals can lower the symmetry, and so split sites and k-points that would be equivalent. The space group, polarity and names of k-points here are those of the structure with any slight distortion averaged out. To within 0.01 Å, the relaxed atoms themselves have the space group R3m."]}, "run_times": {"this_property": ["Our DFT code, r²SCAN+U single point with density of states (14 atoms, 7×7×7 k-mesh, 14×14×14 k-mesh for the density of states, spin-polarised): 3.6 min on 16 vCPUs (Intel Xeon)."]}}